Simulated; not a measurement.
{"formula": "CaZrCu4Al2", "space_group": "P-6m2", "property": "orbital make-up of the electronic states", "method": {"name": "r²SCAN, with Löwdin's projections of the states", "program": "our DFT code", "known_error": "In our tests on 61 crystals, our DFT code and VASP agreed within 0.05 eV on a centre and 1 point on a share nine times in ten, but another choice of orbitals often changes a share by 10 to 60% of itself, and typically moves a centre by 0.1 eV, or by 0.3 for an early metal's d and 0.7 for a metal's p."}, "notes": ["Our DFT code projects the states on free atoms' orbitals, made orthogonal by Löwdin's method, and our own script averages over energy, so counts and shares are approximate.", "A shell's centre is the mean energy of the middle 80% of its filled states, over all its element's atoms, and its marks are the means around their 10% and 90% points. Its count includes its share of the bonds, so a formally empty shell has one too.", "Energies are from the Fermi level, and states are counted down to −12 eV, or −17 for Zr 4d and Al 3p. A shell may have gaps between its marks, so its centre is a mean and needn't be a level. Weight in a distant band can pull a mark far out, and the centre too.", "Densities of states are of both spins, and are converged to about 5%, except beside narrow peaks and in dips. Those at the Fermi level are averaged over about 0.1 eV, so beside a steep edge they take in its tail.", "The rest of the states lies in shells that aren't named, such as most elements' outer s, or in no orbital, as between the atoms. Most metals' empty p shells aren't projected on, so their neighbours' counts and shares take in part of that weight.", "The empty d shell of Ca is projected on for the shares, and not for the counts.", "The d shell of Ca is wide enough to take in part of the neighbours' states, so its weight at the Fermi level can be too high."], "structure": {"cell": {"a": 4.244, "c": 8.537}, "sites": [["Ca", "1a", 0, 0, 0], ["Zr", "1d", "1/3", "2/3", 0.5], ["Cu", "2g", 0, 0, 0.3435], ["Cu", "2h", "1/3", "2/3", 0.1924], ["Al", "2i", "2/3", "1/3", 0.2876]], "relaxed_in": "r²SCAN", "starting_structure": "a calculated one from the Open Quantum Materials Database"}, "values": {"filled_shells": {"Zr 4d": {"electrons_per_atom": 3.3, "centre_eV": -2.37, "lower_mark_eV": -5.4, "upper_mark_eV": -0.3}, "Cu 3d": {"electrons_per_atom": 9.7, "centre_eV": -3.39, "lower_mark_eV": -4.3, "upper_mark_eV": -2.6}, "Al 3p": {"electrons_per_atom": 2.8, "centre_eV": -2.74, "lower_mark_eV": -5.7, "upper_mark_eV": -0.4}}, "states_at_the_fermi_level_per_eV_per_atom": 0.46, "mean_states_per_eV_per_atom_in_ranges_from_the_fermi_level": {"−1.5 to 0 eV": 0.51, "−0.3 to 0 eV": 0.52, "0 to 0.3 eV": 0.39, "0 to 1.5 eV": 0.32}, "shares_at_the_fermi_level_percent": {"Zr 4d": 28, "Al 3p": 24, "Ca 3d": 14, "Cu 3d": 10, "the rest": 25}, "states_at_the_fermi_level_per_eV_per_atom_of_its_element": {"Ca 3d": 0.5, "Zr 4d": 1.03, "Cu 3d": 0.092, "Al 3p": 0.43}}, "ground_state": {"method": "r²SCAN", "program": "our DFT code", "energy_above_hull_meV_per_atom": 53, "magnetic_order": "none"}, "notes_on_the_results": {"notes": ["Within 1.5 eV of the Fermi level the density of states, per eV and atom and averaged over about 0.1 eV, is highest (0.63) at −0.30 eV. Within 1.5 eV of the Fermi level it is lowest (0.19) at +1.40 eV."]}, "run_times": {"this_property": ["Our DFT code, r²SCAN single point with density of states, 2 runs (8 atoms, 400 k-points, 2,592-point k-mesh for the density of states, spin-polarised): 42 to 51 s each on 16 vCPUs (AMD EPYC).", "Of these, the runs added for the analysis of the shells (methods run: r²SCAN) used 14 vCPU-minutes.", "Of these, the runs added for the analysis of the Fermi level (methods run: r²SCAN) used 11 vCPU-minutes.", "A calculation may also rest on runs that weren't added for it."]}}